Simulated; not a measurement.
{"material": "amorphous Ge₃₄Se₄₃Te₂₃", "nominal_atomic_percent": {"Ge": 34.0, "Se": 43.0, "Te": 23.0}, "how_its_cells_were_made": "A learned potential (a NEP) cooled 6 melts of about 100 atoms (starting temperature 1200 K) at 0.7 K/ps, under 0.3 GPa, and another, PET-MAD, annealed them. VASP, in r²SCAN+rVV10 without spin, then relaxed each glass's atoms and volume at 0 K. The melts were cooled under a load, which was chosen to bring six trial glasses near their measured densities. So fast a quench leaves more disorder than a real glass has, and the composition may really crystallise or unmix.", "cell": "Number 2 of 6. One cell's values scatter about the glass's.", "atoms_in_the_cell": {"Ge": 34, "Se": 43, "Te": 23}, "structure": {"method": "A learned potential's quench, last relaxed in r²SCAN+rVV10 by our DFT code.", "cubic_cell_side_angstrom": 14.629, "positions_angstrom": {"Ge": [[10.82, 2.67, 6.7], [0.7, 13.14, 5.62], [8.53, 11.64, 10.38], [10.15, 8.51, 1.09], [1.53, 11.87, 12.46], [10.31, 8.44, 12.4], [4.09, 4.6, 8.26], [12.22, 5.94, 6.47], [13.07, 1.38, 12.67], [11.08, 3.99, 1.19], [9.21, 3.63, 14.13], [5.35, 7.31, 11.05], [4.55, 14.28, 13.19], [12.15, 14.57, 6.62], [6.76, 7.93, 2.32], [0.6, 10.06, 1.1], [2.99, 2.4, 0.18], [2.88, 4.92, 11.73], [12.06, 4.99, 12.27], [2.14, 1.62, 3.99], [3.18, 8.34, 1.18], [13.72, 5.84, 9.14], [10.18, 0.46, 0.52], [13.52, 8.0, 3.4], [7.51, 3.64, 7.15], [6.79, 7.25, 7.99], [4.82, 11.62, 10.81], [1.58, 11.98, 8.37], [10.26, 11.88, 7.87], [6.77, 14.41, 1.84], [2.09, 14.22, 13.01], [11.66, 13.22, 11.69], [0.84, 6.51, 4.37], [8.54, 11.2, 14.16]], "Se": [[2.62, 2.19, 6.31], [5.22, 5.02, 11.79], [1.17, 14.25, 7.69], [10.97, 10.24, 14.25], [3.37, 4.44, 5.99], [13.28, 13.83, 4.67], [1.89, 4.31, 13.83], [10.23, 10.19, 9.56], [4.82, 1.99, 13.32], [11.5, 6.58, 8.66], [1.78, 7.09, 11.74], [7.34, 5.81, 6.2], [0.77, 10.89, 6.41], [12.9, 3.48, 14.05], [2.35, 3.76, 9.68], [6.74, 10.22, 11.03], [12.56, 7.25, 12.5], [8.66, 1.34, 13.62], [5.43, 12.93, 0.28], [1.0, 7.83, 0.33], [14.3, 4.96, 6.99], [2.78, 10.59, 1.84], [14.37, 11.14, 13.82], [3.56, 10.64, 12.58], [10.68, 1.88, 2.31], [9.03, 7.17, 14.15], [4.4, 7.0, 8.42], [5.86, 3.13, 8.76], [12.27, 13.0, 8.38], [13.64, 4.11, 10.73], [12.5, 8.14, 5.63], [9.12, 12.92, 12.31], [9.42, 3.23, 8.51], [5.29, 13.92, 10.93], [8.5, 9.61, 2.47], [8.33, 13.14, 8.56], [11.8, 7.03, 1.98], [1.48, 0.54, 0.47], [10.03, 0.62, 5.74], [10.88, 4.5, 5.12], [11.45, 0.99, 11.04], [12.96, 1.99, 7.45], [9.78, 4.44, 11.89]], "Te": [[5.5, 8.18, 14.63], [1.07, 7.48, 9.37], [5.47, 0.34, 5.47], [5.2, 8.4, 4.41], [6.59, 12.88, 4.1], [7.04, 9.6, 6.87], [3.39, 6.62, 3.1], [7.92, 6.72, 10.2], [9.56, 8.55, 6.0], [10.28, 11.11, 5.39], [6.83, 4.33, 0.45], [0.21, 4.82, 2.36], [0.73, 1.05, 11.36], [4.08, 2.62, 2.54], [0.1, 11.38, 10.38], [12.49, 14.06, 14.32], [7.8, 5.53, 2.67], [2.51, 13.64, 3.89], [9.18, 12.94, 1.58], [14.32, 2.38, 3.48], [4.03, 11.13, 8.39], [13.46, 10.57, 2.9], [7.24, 2.38, 4.88]]}}, "density": {"method": "The volume that VASP's r²SCAN+rVV10 gave after the learned potential's quench.", "known_error": "It was about 4% under the measured density in 32 chalcogenide glasses and films.", "g_per_cm3": 4.67}, "thermal_conductivity": {"method": "Calculated by the harmonic theory of Allen and Feldman, in r²SCAN+rVV10 without spin, by our plane-wave PAW DFT code. That relaxed the cell's atoms again at its volume, to 0.003 eV/Å, and found its force constants by perturbation theory, at 300 eV and Γ. They were interpolated to 4×4×4 wavevectors, with the long-ranged forces of the Born charges. A mode's diffusivity sums its couplings to the others by the heat flux, and we gave that sum's delta function a Gaussian's standard deviation of 0.37 meV, which is four spacings of the lower half of the modes. The modes have Bose–Einstein statistics, and the structure is frozen at every temperature. Anharmonicity, the long free paths of sound waves, any electrons' heat and a film's interfaces are left out.", "known_error": "It usually reads low, and it failed its check on changes. For about 35 chalcogenide glasses and films at room temperature, it gave a median of about 0.75 of the measured value, and 0.6 to 1.15 for eight in ten. Most bulk selenides read about 0.7, as did Ge₂Sb₂Te₅, the best-measured film, while one laboratory's films and two Te-rich glasses mostly read high. It followed the changes among bulk Ge–Ga–Se glasses, but among like tellurides it did worse than assuming none. Other temperatures are unchecked, and many such glasses soften or crystallise below 600 K.", "at_300_k_w_per_m_k": 0.138, "along_x_y_and_z_at_300_k_w_per_m_k": [0.155, 0.135, 0.124], "by_temperature_w_per_m_k": {"100 K": 0.126, "150 K": 0.132, "200 K": 0.135, "250 K": 0.137, "300 K": 0.138, "400 K": 0.139, "500 K": 0.139, "600 K": 0.139}}, "dielectric_response": {"method": "Perturbation theory in r²SCAN+rVV10 by our DFT code, on one shifted k-point, with the ions' part from the harmonic modes at Γ. One soft mode can dominate that part in a cell.", "known_error": "These weren't checked against measurements, and defect levels in a quenched cell's gap can inflate them. In 99 chalcogenide cells the electronic constant was a median 6% above that of a method in VASP, and the static one 9%. In this cell, the program warned that the k-points may be too few for this response.", "electronic_dielectric_constant": 8.72, "static_dielectric_constant": 12.4, "mean_born_charges_e": {"Ge": 2.2, "Se": -1.4, "Te": -0.64}}, "run_times": ["r²SCAN+rVV10 relaxation, perturbation theory with a field and Allen–Feldman sums in our DFT code (100 atoms): 1,066 s on 16 vCPUs (AMD EPYC)."]}